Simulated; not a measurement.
{"formula": "Ti6Co2Rh", "space_group": "Immm", "property": "plasma frequency and Fermi velocity", "method": {"name": "r²SCAN", "program": "The DFT code and BoltzTraP2 26.3.1", "known_error": "In our tests on 28 metals, its plasma frequencies missed the measured ones by 13% in the median and were mostly too high, most of all in the magnets Fe and FeSn, at 1.7 and 2.6 times the measured."}, "notes": ["BoltzTraP2 interpolated the bands from 911 irreducible k-points. The sums over the Fermi surface are at 300 K, without spin–orbit coupling. The plasma frequency is Drude's, unscreened. All electrons are taken to have one mean free path λ, which isn't calculated. Correlations that make electrons heavier are left out.", "These are the figures of the magnetic order that is given, and can change much with that order.", "The remaining notes are on the crystal's structure and ground state.", "r²SCAN puts the magnetic metals Cr, Fe and Co too low in energy beside many of their compounds, so one that has been made can seem unstable, most of all where that element is among its competing phases."], "caution": "The crystal's structure or ground state is in some doubt; see the notes after the results.", "structure": {"cell": {"a": 8.063, "b": 8.152, "c": 8.261}, "sites": [["Ti", "8l", 0, 0.1753, 0.2158], ["Ti", "8m", 0.318, 0, 0.287], ["Ti", "8n", 0.2992, 0.2405, 0], ["Co", "4e", 0.1479, 0, 0], ["Co", "4g", 0, 0.3538, 0], ["Rh", "2b", 0, 0.5, 0.5], ["Rh", "2c", 0.5, 0.5, 0]], "relaxed_in": "r²SCAN", "starting_structure": "a calculated one from the Alexandria database"}, "values": {"plasma_frequency_eV": 1.75, "rms_fermi_velocity_1e5_m_per_s": 1.44, "resistivity_times_mean_free_path_1e-16_ohm_m2": 25.4, "lowest_plasma_frequency_eV": 1.72, "highest_plasma_frequency_eV": 1.81, "resistivity_times_mean_free_path_along_best_axis_1e-16_ohm_m2": 23.6, "resistivity_times_mean_free_path_along_worst_axis_1e-16_ohm_m2": 26.9, "spin_polarisation_of_current_percent": 2}, "ground_state": {"method": "r²SCAN", "program": "dft", "energy_above_hull_meV_per_atom": 94, "magnetic_order": "ferromagnetic", "kind_of_order_is_decided_in_this_method": false}, "notes_on_the_results": {"notes": ["The plasma frequency is 1.81 eV along a, 1.73 along b and 1.72 along c, with a root mean square of 1.75.", "The resistivity times λ is 23.6 × 10⁻¹⁶ Ω m² along a, 26.1 along b and 26.9 along c, with a harmonic mean of 25.4.", "The mean plasma frequency is 1.25 eV for the majority spin and 1.23 eV for the minority spin, which add in squares. In these sums the two spins have 0.45 and 0.40 states per eV and atom, with root-mean-square velocities of 1.42 and 1.47 × 10⁵ m/s. With one relaxation time, the current's spin polarisation is 2%, in favour of the majority spin.", "The remaining notes are on the crystal's structure and ground state.", "The magnetic order is undecided, since the lowest states are too close to rank with confidence. DFT often gives a metal weak moments that the real one lacks, so this one's may not be real."]}, "run_times": {"this_property": ["r²SCAN single point with band energies, 9 runs (18 atoms, 7×7×7 k-mesh, spin-polarised): from 46 s (bands at 51 k-points) to 3.2 min (bands at 320 k-points) on 16 vCPUs (Intel Xeon), summing to 17 min.", "BoltzTraP2, band interpolation and Boltzmann transport, 4 runs (18 atoms, 26 bands): from 6 s (51 irreducible k-points) to 11 s (911 irreducible k-points) on 4 vCPUs (AMD EPYC), summing to 33 s.", "Together these used 4.6 vCPU-hours."]}}